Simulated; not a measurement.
{"formula": "C11H15NO2", "space_group": "P2_1", "property": "orbital make-up of the electronic states", "method": {"name": "r²SCAN+rVV10, with Löwdin's projections of the states", "program": "our DFT code", "known_error": "In our tests on 61 crystals, our DFT code and VASP agreed within 0.05 eV on a centre and 1 point on a share nine times in ten, but another choice of orbitals often changes a share by 10 to 60% of itself, and typically moves a centre by 0.1 eV, or by 0.3 for an early metal's d and 0.7 for a metal's p."}, "notes": ["Our DFT code projects the states on free atoms' orbitals, made orthogonal by Löwdin's method, and our own script averages over energy, so counts and shares are approximate.", "A shell's centre is the mean energy of the middle 80% of its filled states, over all its element's atoms, and its marks are the means around their 10% and 90% points. Its count includes its share of the bonds, so a formally empty shell has one too.", "Energies are from the valence-band top, and states are counted down to −12 eV. A shell may have gaps between its marks, so its centre is a mean and needn't be a level. Weight in a distant band can pull a mark far out, and the centre too.", "The shares of the highest filled and the lowest empty state are means over any states that are degenerate with them. Those within 0.3 eV can differ, since a flatter band nearby can outweigh that state.", "The rest of the states lies in shells that aren't named, such as most elements' outer s, or in no orbital, as between the atoms.", "The remaining notes are on the crystal's structure and ground state.", "In a crystal of molecules, the gap in r²SCAN+rVV10 was typically 35 to 45% narrower than by G₀W₀ in our tests."], "caution": "Some of these results are doubtful; see the notes after them.", "structure": {"cell": {"a": 5.741, "b": 6.615, "c": 12.637, "beta": 98.27}, "sites": [["C", "2a", 0.038, 0, 0.3858], ["C", "2a", 0.0404, 0.2242, 0.1147], ["C", "2a", 0.0354, 0.608, 0.7089], ["C", "2a", 0.0976, 0.4971, 0.5322], ["C", "2a", 0.2228, 0.7517, 0.9131], ["C", "2a", 0.2471, 0.7199, 0.7186], ["C", "2a", 0.2674, 0.0691, 0.8019], ["C", "2a", 0.3113, 0.6002, 0.5428], ["C", "2a", 0.3251, 0.8429, 0.8181], ["C", "2a", 0.3826, 0.7099, 0.6355], ["C", "2a", 0.4079, 0.169, 0.7235], ["H", "2a", 0.0372, 0.4111, 0.4604], ["H", "2a", 0.1116, 0.1574, 0.0473], ["H", "2a", 0.0784, 0.0873, 0.7729], ["H", "2a", 0.119, 0.3757, 0.1281], ["H", "2a", 0.2018, 0.9156, 0.3933], ["H", "2a", 0.2565, 0.0389, 0.2235], ["H", "2a", 0.2553, 0.8517, 0.9825], ["H", "2a", 0.3, 0.31, 0.8997], ["H", "2a", 0.3803, 0.3321, 0.7236], ["H", "2a", 0.3506, 0.1158, 0.6423], ["H", "2a", 0.4212, 0.5959, 0.4801], ["H", "2a", 0.404, 0.6374, 0.2544], ["H", "2a", 0.4607, 0.587, 0.9993], ["H", "2a", 0.4508, 0.2903, 0.3558], ["H", "2a", 0.5171, 0.8337, 0.8375], ["O", "2a", 0.3187, 0.1625, 0.9048], ["O", "2a", 0.3314, 0.561, 0.9408], ["N", "2a", 0.0914, 0.0938, 0.2069]], "relaxed_in": "r²SCAN+rVV10", "starting_structure": "a measured one from the Crystallography Open Database"}, "values": {"filled_shells": {"C 2p": {"electrons_per_atom": 2.8, "centre_eV": -5.43, "lower_mark_eV": -9.5, "upper_mark_eV": -1.9}, "H 1s": {"electrons_per_atom": 0.6, "centre_eV": -6.1, "lower_mark_eV": -10.1, "upper_mark_eV": -3.1}, "O 2p": {"electrons_per_atom": 4.7, "centre_eV": -4.84, "lower_mark_eV": -9.4, "upper_mark_eV": -1.9}, "N 2p": {"electrons_per_atom": 3.7, "centre_eV": -5.47, "lower_mark_eV": -10.3, "upper_mark_eV": -0.1}}, "shares_within_0.3_eV_of_the_valence_band_top_percent": {"C 2p": 56, "N 2p": 37, "H 1s": 4, "O 2p": 1, "the rest": 3}, "shares_within_0.3_eV_of_the_conduction_band_bottom_percent": {"C 2p": 86, "H 1s": 4, "N 2p": 1, "the rest": 10}, "shares_of_the_highest_filled_state_percent": {"C 2p": 55, "N 2p": 37, "H 1s": 4, "the rest": 3}, "shares_of_the_lowest_empty_state_percent": {"C 2p": 85, "H 1s": 3, "the rest": 11}}, "ground_state": {"method": "r²SCAN+rVV10", "program": "our DFT code", "energy_above_hull_meV_per_atom": 141, "magnetic_order": "none"}, "notes_on_the_results": {"notes": ["What a shell has below the lowest energy that is counted, as in the 2s bands of N, O and F, is left out, so its count can be short. That limit may run through a band here, so the marks and centres of H 1s and N 2p may depend on it."]}, "run_times": {"this_property": ["Our DFT code, r²SCAN+rVV10 single point with density of states (58 atoms, 60 k-points, 450-point k-mesh for the density of states): 2.1 min on 16 vCPUs (AMD EPYC)."]}}